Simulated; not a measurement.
{"formula": "CaHfO3", "space_group": "R-3", "property": "spin–orbit splittings at the band edges", "method": {"name": "r²SCAN with spin–orbit coupling", "program": "dft", "known_error": "In our tests on 11 semiconductors with no atom heavier than tellurium, r²SCAN's split-off energies were typically 5% under the measured ones (in Carrier and Wei, arXiv:cond-mat/0403409), while its gaps are usually too narrow, and its spin splittings have had only one test against measurement (Sakano et al., arXiv:1205.3005)."}, "notes": ["The bands, and so the gap, were made self-consistent with spin–orbit coupling, with no atom moved.", "The crystal has an inversion, which with time reversal keeps every level twofold, so no band's spins are split.", "Coordinates of k are in the reciprocal axes of the conventional cell.", "The remaining notes are on the crystal's structure and ground state.", "The gap in r²SCAN is typically 20 to 30% too narrow, by our tests."], "caution": "The crystal's structure or ground state is in some doubt; see the notes after the results.", "structure": {"cell": {"a": 5.541, "c": 15.222}, "sites": [["Ca", "6c", 0, 0, 0.1382], ["Hf", "6c", 0, 0, 0.3495], ["O", "18f", 0.0204, 0.3912, 0.9235]], "relaxed_in": "r²SCAN", "starting_structure": "a calculated one from the Open Quantum Materials Database"}, "values": {"r²SCAN_gap_without_the_coupling_eV": 5.66, "r²SCAN_gap_with_the_coupling_eV": 5.64, "valence_top_at": "near k = (0, 0.42, 0.58)", "conduction_bottom_at": "Γ", "valence_spin_splitting_meV": 0, "valence_spin_splitting_coefficient_α_eV_Å": 0, "conduction_spin_splitting_meV": 0, "conduction_spin_splitting_coefficient_α_eV_Å": 0}, "ground_state": {"method": "r²SCAN", "program": "dft", "energy_above_hull_meV_per_atom": 31, "magnetic_order": "none"}, "notes_on_the_results": {"notes": ["Without the coupling, neither edge is a threefold level that lies clear of the other bands, so no split-off energy is given.", "The remaining notes are on the crystal's structure and ground state.", "The crystal lies 31 meV per atom above another structure of this formula, one from the Materials Project in space group Pnma."]}, "run_times": {"this_property": ["r²SCAN+SOC single point with band energies (10 atoms, 4×4×4 k-mesh, with a search for the band edges over many further k-points): 5 s on 16 vCPUs (AMD EPYC)."]}}